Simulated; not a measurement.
{"formula": "Sb10S3", "space_group": "R-3m", "property": "relaxed structure and formation energy", "method": {"name": "r²SCAN+rVV10", "program": "dft", "known_error": "On layered crystals in our tests, it missed measured formation enthalpies by 0.08 eV per atom and volumes by 1.9% on average. Its competing phases and elements may have used any of our builds. Put on one zero, their energies agreed within 0.13 meV per atom in nine of ten, but about one magnetic run in fifty ended in another state."}, "notes": ["A learned potential took the relaxation's first steps, and DFT finished it. No distortion of lower symmetry was looked for, except any that an order of spins or orbitals brings, so the crystal may be unstable against one.", "The values with spin–orbit coupling rest on a further run, with no atom moved. All the others leave it out.", "The hull is built from a list of measured and predicted phases of these elements, in the same method. Most of those were relaxed by a learned potential and then loosely by DFT, which in a few left the potential's cell as it was.", "The states at the Fermi level are averaged over about 0.1 eV.", "A label such as Sb1 counts that element's sites, in the structure's order.", "The formation energy is relative to rhombohedral Sb and orthorhombic S₈.", "Our list of phases has no other structure of this formula, so none was compared."], "structure": {"cell": {"a": 4.18, "c": 72.754}, "sites": [["Sb", "6c", 0, 0, 0.0728], ["Sb", "6c", 0, 0, 0.1498], ["Sb", "6c", 0, 0, 0.239], ["Sb", "6c", 0, 0, 0.311], ["Sb", "6c", 0, 0, 0.4616], ["S", "3a", 0, 0, 0], ["S", "6c", 0, 0, 0.3735]], "relaxed_in": "r²SCAN+rVV10", "before_relaxation": {"source": "a guess, made by putting other elements into another crystal's structure, and relaxing or resizing it with learned potentials", "space_group": "R-3m", "cell": {"a": 4.134, "c": 78.463}, "sites": [["Sb", "6c", 0, 0, 0.0754], ["Sb", "6c", 0, 0, 0.1495], ["Sb", "6c", 0, 0, 0.2374], ["Sb", "6c", 0, 0, 0.3117], ["Sb", "6c", 0, 0, 0.4623], ["S", "3a", 0, 0, 0], ["S", "6c", 0, 0, 0.3715]]}}, "values": {"formation_energy_eV_per_atom": -0.069, "energy_above_hull_meV_per_atom": 54, "cohesive_energy_eV_per_atom": 2.93, "band_gap_eV": 0.0, "states_at_fermi_level_per_eV_per_atom": 0.08, "unenhanced_sommerfeld_coefficient_mJ_per_K2_per_mol_of_atoms": 0.19, "density_g_per_cm3": 5.94, "volume_Å3_per_atom": 28.23, "magnetic_order": "none", "formation_energy_with_spin_orbit_eV_per_atom": -0.065, "band_gap_with_spin_orbit_eV": 0.0, "states_at_fermi_level_with_spin_orbit_per_eV_per_atom": 0.09, "dimensions_of_bonding": 2, "is_polar": false, "nearest_neighbours_Å": {"Sb–S": 2.74, "Sb–Sb": 2.88}, "neighbours": {"Sb1": "3 Sb at 2.88 Å [trigonal pyramid]", "Sb2, Sb3 and Sb5": "6 Sb (3 at 2.88 and 3 at 3.44 to 3.45 Å) [octahedron, uneven bonds, angles 75 to 96°]", "Sb4": "6 S (3 at 2.74 and 3 at 2.91 Å) [SbS₆ octahedron, angles 84 to 99°]", "S1": "6 Sb at 2.91 Å [SSb₆ octahedron]", "S2": "3 Sb at 2.74 Å"}, "lowest_mixture_of_other_formulas": [{"formula": "Sb", "share_of_atoms": 0.615}, {"formula": "Sb2S3", "space_group": "Pnma", "share_of_atoms": 0.385, "formation_energy_eV_per_atom": -0.319, "structure_is_from": "the Materials Project"}], "energy_above_that_mixture_meV_per_atom": 54}, "notes_on_the_results": {"notes": ["Through its 6 S, Sb4 shares edges with 9 Sb, and corners with 3 Sb (Sb–S–Sb 180°).", "The strongest bonds, judged by their lengths, form layers, and the shortest contact between those is Sb–S at 3.38 Å.", "No moments survive from a start with parallel spins.", "It has no gap, as the valence and conduction bands overlap, by at least 0.21 eV.", "With spin–orbit coupling it has no gap, as the valence and conduction bands overlap by at least 0.15 eV. Without it there is none, as they overlap by at least 0.21 eV. The two overlaps come from different k-points, so a change in them needn't all be the coupling's."]}, "run_times": {"relaxation_and_ground_state": ["The learned potential PET-MAD, first guess at the structure, which DFT may not use (13 atoms): 12 s on 4 vCPUs (Intel Xeon).", "r²SCAN+rVV10 single point, 2 runs (13 atoms): 8 s (100 k-points, light settings) and 13 s (49 k-points, spin-polarised) on 4 vCPUs (AMD EPYC).", "r²SCAN+rVV10 single point (13 atoms, 100 k-points, spin-polarised, light settings): 10 s on 16 vCPUs (AMD EPYC).", "r²SCAN+rVV10 relaxation, 3 runs (13 atoms): from 14 s (121 k-points, 11 steps) to 23 s (361 k-points, 6 steps) on 16 vCPUs (AMD EPYC), summing to 55 s.", "r²SCAN+rVV10 single point with band energies, 4 runs (13 atoms, 169 k-points): from 9 s (bands at 48 k-points) to 25 s (bands at 269 k-points) on 16 vCPUs (AMD EPYC), summing to 58 s.", "r²SCAN+rVV10 single point with density of states (13 atoms, 49 k-points, 392-point k-mesh for the density of states): 9 s on 16 vCPUs (AMD EPYC).", "r²SCAN+rVV10+SOC single point with density of states (13 atoms, 49 k-points, 392-point k-mesh for the density of states): 2.0 min on 16 vCPUs (AMD EPYC).", "r²SCAN+rVV10+SOC single point with band energies (13 atoms, 49 k-points, bands at 12 k-points): 13 s on 16 vCPUs (AMD EPYC).", "Together these used 73 vCPU-minutes."]}}